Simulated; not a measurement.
{"formula": "La7AgMn8O24", "space_group": "Pm-3m", "property": "magnetic ground state among collinear orders", "method": {"name": "r²SCAN+U (U = 1.7 eV on Mn)", "program": "dft", "known_error": "On oxides and halides with a U in our tests, it told rightly whether a magnet has a net moment or is an antiferromagnet in 158 of 184, missed measured ordered moments by 0.3 μB on average, and gave an order to 10 of 11 that really have none. Its competing phases and elements may have used any of our builds. Put on one zero, their energies agreed within 0.13 meV per atom in nine of ten, but about one magnetic run in fifty ended in another state."}, "notes": ["The moments are spins alone, and a site's is that within a sphere whose radius is about 0.4 of its atom's shortest bond.", "The polarisation is averaged over about 0.1 eV."], "caution": "Some of these results are doubtful; see the notes after them.", "structure": {"cell": {"a": 7.76}, "sites": [["Ag", "1a", 0, 0, 0], ["La", "1b", 0.5, 0.5, 0.5], ["La", "3c", 0, 0.5, 0.5], ["La", "3d", 0.5, 0, 0], ["Mn", "8g", 0.2487, 0.2487, 0.2487], ["O", "12i", 0, 0.2598, 0.2598], ["O", "12j", 0.5, 0.2519, 0.2519]], "relaxed_in": "r²SCAN+U (U = 1.7 eV on Mn)", "starting_structure": "a calculated one from the Open Quantum Materials Database"}, "values": {"magnetic_order": "ferromagnetic", "kind_of_order_is_decided_in_this_method": true, "net_moment_μB_per_formula_unit": 30.0, "magnetisation_T": 0.75, "site_moments_μB": {"Mn": 3.27}, "spin_polarisation_at_fermi_level_percent": 100, "whole_band_gap_of_the_insulating_spin_eV": 3.59, "list_of_orders": [{"order": "parallel spins", "energy_meV_per_magnetic_atom": 0}, {"order": "spins opposed in 1/3 of the Mn–Mn pairs at 3.86 Å and none at 3.90 Å", "energy_meV_per_magnetic_atom": 57}, {"order": "spins opposed in none of the Mn–Mn pairs at 3.86 Å and 1/3 at 3.90 Å", "energy_meV_per_magnetic_atom": 58}, {"order": "spins opposed in 1/3 of the Mn–Mn pairs at 3.86 Å and 1/3 at 3.90 Å", "energy_meV_per_magnetic_atom": 113}, {"order": "spins opposed in all of the Mn–Mn pairs at 3.86 Å and all at 3.90 Å", "energy_meV_per_magnetic_atom": 522}]}, "ground_state": {"method": "r²SCAN+U", "program": "dft", "energy_above_hull_meV_per_atom": 27}, "notes_on_the_results": {"notes": ["By their coarse meshes of k-points, the list's energies can be several meV off.", "The search of magnetic orders also led to another form, with space group P4/mmm and 11.72 Å³ per atom, which is 3 meV per atom lower. That form is ferromagnetic, with moments of up to 3.28 μB within atomic spheres.", "The pairs that O bridges at over 140° are Mn–O–Mn at 3.86 Å (173°) and 3.90 Å (178°).", "This is the lowest state, but for one that is told of below, found from ten collinear starts. The list's distances and energies, per Mn, are from rougher runs with fewer k-points, on the structure relaxed from parallel spins. With the two compared states relaxed and with the full k-points, the best other state of short period (spins opposed in 1/3 of the pairs at 3.86 Å and 1/3 at 3.90 Å) lies 69 meV per Mn higher. An order that turns over less often, as with two layers up and two down, or unevenly, as with one spin in four, lies closer to parallel spins, at +36 meV per Mn with the full k-points, but isn't counted as the best other state. At least one more order whose period is longer than the shortest in its direction lies closer too, and isn't counted either. The list leaves out further states, from +198 up.", "The best other state, which lay at +113 meV per Mn in the rougher runs, has relaxed into a structure that differs from the ground state's by a strain of up to 2.3% and shifts of up to 0.28 Å. A start with parallel spins that is relaxed from there ends in another form, 3 meV per atom below the one whose results are given here. So the difference between the orders holds a change of structure, and isn't only a coupling of the spins.", "The Mn ions lie on a symmetry axis and, by a rough count from the net moment, may have their d level partly filled, and no run started from a Jahn–Teller distortion that alternates from ion to ion. So r²SCAN+U could have missed a gap that needs such a distortion, or an order of the orbitals or charges.", "The electrons with a U may settle in several states, and this is the lowest that a search found in this cell.", "It is a half-metal, with its gap in the minority spin.", "The crystal comes out as a metal with its U, which suits insulators: a U favours moments, and an order of charges or orbitals that would open a gap can be missed."]}}